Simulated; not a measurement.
{"formula": "ZrSnO3", "space_group": "R-3", "property": "Seebeck coefficient against doping and temperature", "of": {"carriers": "electrons"}, "method": {"name": "Boltzmann equation at a constant relaxation time, on r²SCAN's bands with spin–orbit coupling and without rVV10", "program": "The DFT code and BoltzTraP2 26.3.1", "known_error": "In our only tests with gaps over 1 eV in r²SCAN, on three oxides and TiCoSb, whose gaps reach 2.2 eV, it fell short of all 14 measured coefficients, typically by a third."}, "notes": ["BoltzTraP2 interpolated the bands from 350 k-points that symmetry leaves distinct, and misses further points near the edges by about 1 meV.", "Each mass is that of one parabolic band with as many electrons and the same conductivity or Seebeck coefficient.", "The values without an axis are for grains of all orientations side by side.", "While one sign of carrier conducts, the coefficient depends on how the relaxation time changes with energy, and not on its length. The second set of values has scattering in proportion to the density of states, which in doped crystals missed measurements by more, nearly always falling short, and sometimes had the wrong sign.", "Doping only moves the Fermi level in the static crystal's bands, which is crude at 10²¹ per cm³. Phonon drag and polarons are left out, and whether the crystal can be so doped or so heated isn't calculated.", "The remaining notes are on the crystal's structure and ground state.", "The gap in r²SCAN+rVV10 is typically 20 to 30% too narrow, by our tests."], "caution": "Some of these results are doubtful; see the notes after them.", "values": {"net_doping_per_cm3": [1e+18, 1e+19, 1e+20, 1e+21], "seebeck_coefficient_microvolt_per_K": {"300 K": [-717, -519, -321, -126], "600 K": [-772, -574, -375, -176], "900 K": [-802, -604, -406, -207]}, "seebeck_coefficient_with_scattering_by_density_of_states_microvolt_per_K": {"300 K": [-692, -494, -302, -135], "600 K": [-772, -574, -376, -181], "900 K": [-804, -605, -407, -208]}, "seebeck_coefficient_by_axis_microvolt_per_K": {"a": {"300 K": [-718, -520, -322, -127], "600 K": [-774, -576, -377, -179], "900 K": [-806, -608, -410, -211]}, "c": {"300 K": [-714, -516, -319, -126], "600 K": [-766, -567, -369, -168], "900 K": [-791, -592, -394, -193]}}, "conductivity_over_relaxation_time_1e18_per_ohm_m_s": {"300 K": [0.02, 0.2, 2.0, 18], "600 K": [0.017, 0.17, 1.7, 16], "900 K": [0.016, 0.16, 1.6, 15]}, "conductivity_over_relaxation_time_by_axis_1e18_per_ohm_m_s": {"a": {"300 K": [0.022, 0.22, 2.2, 20], "600 K": [0.019, 0.19, 1.9, 18], "900 K": [0.018, 0.18, 1.8, 18]}, "c": {"300 K": [0.016, 0.16, 1.5, 14], "600 K": [0.013, 0.13, 1.3, 12], "900 K": [0.012, 0.12, 1.2, 11]}}, "fermi_level_above_the_conduction_band_bottom_eV": {"300 K": [-0.16, -0.1, -0.03, 0.04], "600 K": [-0.36, -0.24, -0.12, 0.02], "900 K": [-0.58, -0.4, -0.22, -0.02]}, "conductivity_mass_in_electron_masses": {"300 K": [1.4, 1.4, 1.4, 1.6], "600 K": [1.6, 1.6, 1.6, 1.7], "900 K": [1.8, 1.8, 1.8, 1.8]}, "seebeck_mass_in_electron_masses": {"300 K": [5.7, 5.7, 5.6, 4.8], "600 K": [4.3, 4.3, 4.3, 3.9], "900 K": [3.6, 3.6, 3.6, 3.4]}, "highest_power_factor_over_relaxation_time_1e10_W_per_m_K2_s": {"300 K": 32, "600 K": 51, "900 K": 65}, "doping_at_that_power_factor_per_cm3": {"300 K": 5e+20, "600 K": 1e+21, "900 K": 1e+21}, "seebeck_coefficient_at_that_power_factor_microvolt_per_K": {"300 K": -178, "600 K": -180, "900 K": -207}, "gap_of_these_bands_eV": 2.38}, "structure": {"cell": {"a": 5.425, "c": 20.283}, "sites": [["Zr", "6c", 0, 0, 0.1677], ["Sn", "6c", 0, 0, 0.392], ["O", "18f", 0.0017, 0.3425, 0.5542]], "relaxed_in": "r²SCAN+rVV10", "starting_structure": "a calculated one from the Alexandria database"}, "ground_state": {"method": "r²SCAN+rVV10", "program": "dft", "energy_above_hull_meV_per_atom": 165, "magnetic_order": "none"}, "notes_on_the_results": {"notes": ["The bands have a gap of 2.38 eV, against a gap of 2.40 eV without spin–orbit coupling.", "Within 0.3 eV of their bottom, the conduction bands have minima at a point near k = (0.21, 0.42, 0.15) (6 valleys) and at a point near k = (0.65, −0.3, 0.06) (6 valleys, 0.16 eV higher). Here k is in the reciprocal axes of the conventional cell. Valleys with a barrier of under 15 meV between them count as one.", "The highest power factor is sought among the dopings of 10¹⁷ to 10²¹ per cm³ that give the coefficient the carriers' own sign, and leave the Fermi level within 0.5 eV of the gap. At 900 K it is still rising at one of those limits."]}, "run_times": {"this_property": ["r²SCAN single point, 2 runs (10 atoms): 5 s (245 k-points) and 7 s (81 k-points) on 4 vCPUs (AMD EPYC).", "r²SCAN single point with band energies, 3 runs (10 atoms, 81 k-points): from 4 s (bands at 15 k-points) to 12 s (bands at 41 k-points) on 4 vCPUs, summing to 25 s.", "r²SCAN+SOC single point with band energies, 3 runs (10 atoms, 81 k-points): from 10 s (bands at 43 k-points) to 27 s (bands at 217 k-points) on 16 vCPUs (AMD EPYC), summing to 58 s.", "BoltzTraP2, band interpolation and Boltzmann transport (10 atoms, 6 bands, 350 irreducible k-points): 6 s on 4 vCPUs (AMD EPYC).", "BoltzTraP2, band interpolation and search for valleys (10 atoms, 6 bands, 350 irreducible k-points): 4 s on 4 vCPUs (AMD EPYC).", "Together these used 19 vCPU-minutes."]}}